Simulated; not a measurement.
{"formula": "Sr2NF", "space_group": "I4_1/amd", "property": "effective masses", "method": {"name": "r²SCAN without spin–orbit coupling or phonons, as the bare bands' conductivity masses, averaged over each edge's carriers at 300 K", "program": "The DFT code and BoltzTraP2 26.3.1", "known_error": "In our tests against HSE06 with spin–orbit coupling, r²SCAN's mean masses were 8% off for the electrons of 12 semiconductors and 13% off for the holes of nine, which were mostly too light."}, "notes": ["A carrier's mass is the harmonic mean over directions.", "The distance to the next band is the least at one k-point, among the states within 0.1 eV of the edge.", "Coordinates of k are in the reciprocal axes of the conventional cell.", "The remaining notes are on the crystal's structure and ground state.", "The gap in r²SCAN is typically 20 to 30% too narrow, by our tests."], "values": {"electron_mass_mₑ": 0.34, "electron_masses_by_direction_mₑ": {"in the ab plane": 0.39, "along c": 0.26}, "electron_density_of_states_mass_mₑ": 0.34, "effective_density_of_conduction_states_at_300_K_per_cm3": 4.9e+18, "conduction_bottom_at": "Γ", "distance_to_the_next_conduction_band_eV": 0.27, "hole_mass_mₑ": 1.1, "hole_masses_by_direction_mₑ": {"in the ab plane": 0.73, "along c": 12}, "hole_density_of_states_mass_mₑ": 2.9, "effective_density_of_valence_states_at_300_K_per_cm3": 1.2e+20, "valence_top_at": "zone-boundary point k = (0, 0, 1)", "distance_to_the_next_valence_band_eV": 0.0}, "structure": {"origin_choice": 2, "cell": {"a": 5.27, "c": 10.903}, "sites": [["Sr", "8e", 0, 0.25, 0.1064], ["N", "4a", 0, 0.75, 0.125], ["F", "4b", 0, 0.25, 0.375]], "relaxed_in": "r²SCAN", "starting_structure": "a calculated one from the Alexandria database"}, "ground_state": {"method": "r²SCAN", "program": "dft", "energy_above_hull_meV_per_atom": 17, "magnetic_order": "none"}, "notes_on_the_results": {"notes": ["Two bands meet at the valence top, to within 5 meV.", "The remaining notes are on the crystal's structure and ground state.", "The crystal lies 17 meV per atom above another structure of this formula, one built by analogy in space group R-3m."]}, "run_times": {"this_property": ["r²SCAN single point with band energies, 4 runs (8 atoms, 75 k-points): from 7 s (bands at 63 k-points) to 17 s (bands at 154 k-points) on 4 vCPUs (Intel Xeon), summing to 44 s.", "r²SCAN single point with band energies, 3 runs (8 atoms, 75 k-points): from 3 s to 8 s (both of those: bands at 320 k-points) on 16 vCPUs, summing to 16 s.", "BoltzTraP2, band interpolation and Boltzmann transport (8 atoms, 7 bands, 481 irreducible k-points): 22 s on 4 vCPUs (AMD EPYC).", "Together these used 8.7 vCPU-minutes."]}}